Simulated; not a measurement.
{"kind": "the pinning of a ferroelectric domain wall by a point defect", "material": "GaN", "phase": "wurtzite (P6₃mc), whose non-polar parent has flat hexagonal layers. That phase is assumed, and needn't be the stable one, nor switch in practice", "condition": "on its own relaxed lattice", "wall": "180° wall on (21-30), an IDB* with a kink every 2½ cells, whose step moves those kinks", "defect": "Fe in place of Ga, neutral", "site": "at (0.333, 0.667, 0) of the non-polar parent's cell", "method": "Plane-wave PAW DFT at 0 K, with no applied field and no zero-point energy, in our DFT code, whose builds are named with the runs below. The main method is r²SCAN+rVV10, on whose forces the structures were relaxed. The periodic cell has 216 sites and two walls, and is 28 Å long. Its vectors are held at the clean cell's, midway through a step. The defect repeats every 8.4 Å along the wall, one to 87 Å², and every energy is for that area. One wall was put at 8 places, 1.0 Å apart. At each, the defect began on its own site, wherever the switching had carried that, and its diffusion wasn't searched. Deep in a domain the defect lies 8.7 Å or more from either wall. Each time DFT relaxed it, the learned potential PET-MAD then relaxed 11 shaken copies, and DFT tried the lowest other forms that it found, and those from the wall's other places, if any. A wall's stated distance leaves out any slide or lean of under a fifth of a step. At its lowest place, the host's moves and any empty site count from a clean cell whose wall lies only about there, which can shift them by 0.1 Å or more. A climbing elastic band joins each place to the next. It began on the clean wall's path, and on another too where PET-MAD found a lower one from other orders of the moving rows. The values in r²SCAN, PBEsol, LDA and HSE06 are single points on the main method's structures, stretched to each one's own lattice, which tend to agree better than separate relaxations would. Our DFT code's energies are on a shifted 2×2×1 k-mesh, at a cutoff of 540 eV (510 in HSE06). Its search for lower electronic states was on for each of those points, and the defect's were spin-polarised.", "numerical_checks": "For 55 cases in AlN, GaN and ZnO, a cell of 1.5 or 2 times the area, with longer columns, changed 54 bindings by 0.012 eV on average (7% of their mean size, and 0.15 eV at most, though some under 0.04 eV rose by half or more), and one by 0.22 eV, or 46% (GaN's N vacancy with a charge of +3, which took another form in the wider cell). But the barrier through the defect, less the clean wall's, fell in 46 of the 47 that have one, on average by about 100% of its mean size, and in nine enough to change its sign. For three defects in PbTiO₃, at 2.25 times the area, those two changes were 27% and 87%. For six at HfO₂'s Pbca wall, at twice the area, they were 7% and 104%, and for a charged vacancy the second changed sign. At another of HfO₂'s (010) walls three bindings fell by 8 to 38%, most for a charged vacancy that had held the wall partway through a step. So barriers, and such bindings, hold only for the cell that is named. Other walls of fluorites, and the niobates, hadn't been compared so. In 16 cases VASP's bindings on the same structures differed by 4% on average. Three times as many shaken copies changed none of 15 defects in AlN, HfO₂ and PbTiO₃ by over 1 meV, but shakes can miss a lower form altogether. Only fluorites can have had such starts, and the method says if they did. ", "series": ["The 180° wall on (21-30), an IDB* with a kink every 2½ cells, whose step moves those kinks, in GaN, on its own relaxed lattice, with a defect at (0.333, 0.667, 0) of the non-polar parent's cell, in a supercell of 216 sites, changing the defect"], "lab_check": "No measured barrier or binding energy was found, nor any directly measured wall energy, so those are unchecked. The main method met five of six marks on walls' structure and gap, which were set beforehand. At GaN's (10-10) wall one domain's Ga layers lie 7.5 pm along c from the other's N layers, against a measured 8 ± 1 (7% less), and the wall expands by 4.7 pm, against 0 ± 4, which is the miss (1.7% of the planes' spacing; Labat et al., doi:10.1021/acsnano.5b03857). That plane is lower than (11-20), as is seen. The gap there is unchanged within 0.4%, where luminescence suggests a fall of 0.55% (arXiv:1607.04036). That met its mark only barely, so small changes of a gap shouldn't be trusted. In GaN with 31% Sc, the steps between facing columns are 2% larger for the metals, and 15% smaller for N, than those imaged in a film that its authors modelled at that share (arXiv:2312.08645).", "frame": "The wall lies in the xy plane, with the domain A above it and B below, and a step moves it upwards, so that B grows. From the non-polar parent, A's cations are shifted against its anions towards +x, and B's towards −x, and at a 90° wall both towards +z as well. A row is a line of atoms along x.", "meanings": "The binding energy is how far the lowest of the wall's places lies below the defect deep in the domain that it prefers. It's about zero or negative for a defect that repels the wall. The highest climb is the largest rise from any place to a later one as the wall passes, where steps beyond those calculated are taken to have the clean barrier.", "binding_energy_eV": {"r²SCAN+rVV10": 0.082, "r²SCAN": 0.079, "PBEsol": 0.089, "LDA": 0.099, "HSE06": 0.073}, "energy_deep_in_B_less_that_deep_in_A_eV": {"r²SCAN+rVV10": 0.0, "r²SCAN": 0.0, "PBEsol": 0.0, "LDA": 0.0, "HSE06": 0.0}, "clean_wall's_barrier_eV": {"r²SCAN+rVV10": 1.138, "r²SCAN": 1.135, "PBEsol": 1.095, "LDA": 1.146, "HSE06": 1.137}, "barrier_of_the_step_through_the_defect_upwards_and_downwards_eV": {"r²SCAN+rVV10": [1.018, 1.02], "r²SCAN": [1.015, 1.017], "PBEsol": [0.956, 0.958], "LDA": [0.998, 1.0], "HSE06": [1.026, 1.027]}, "highest_climb_to_pass_the_defect_upwards_and_downwards_eV": {"r²SCAN+rVV10": [1.219, 1.219], "r²SCAN": [1.214, 1.214], "PBEsol": [1.184, 1.184], "LDA": [1.245, 1.245], "HSE06": [1.21, 1.211]}, "agreement": "The methods agree on the sign of the defect's binding energy to the wall, and span 26% of the largest value. The methods agree on the sign of the barrier of the step through the defect, as the mean of its two directions, less the clean wall's, and span 25% of the largest value. The methods agree on the sign of the highest climb to pass the defect, in the harder direction, less the clean wall's barrier, and span 25% of the largest value.", "as_the_wall_passes": {"states": ["defect deep in A", "wall 3.5 Å below the defect", "top of band 1", "wall 2.4 Å below the defect", "top of band 2", "wall 1.4 Å below the defect", "top of band 3", "wall 0.3 Å below the defect", "top of band 4", "wall 0.7 Å above the defect", "top of band 5", "wall 1.7 Å above the defect", "top of band 6", "wall 2.8 Å above the defect", "top of band 7", "wall 3.8 Å above the defect", "defect deep in B"], "energies_eV": {"r²SCAN+rVV10": [0.0, -0.007, 1.131, -0.004, 1.052, -0.073, 1.062, -0.08, 0.938, -0.082, 1.115, -0.01, 1.135, -0.001, 1.137, -0.003, 0.0], "r²SCAN": [0.0, -0.007, 1.128, -0.005, 1.05, -0.071, 1.061, -0.078, 0.938, -0.079, 1.112, -0.009, 1.131, -0.001, 1.134, -0.004, 0.0], "PBEsol": [0.0, -0.009, 1.086, -0.009, 0.995, -0.077, 1.014, -0.087, 0.869, -0.089, 1.06, -0.017, 1.084, -0.004, 1.091, -0.004, 0.0], "LDA": [0.0, -0.01, 1.136, -0.009, 1.035, -0.086, 1.054, -0.097, 0.901, -0.099, 1.109, -0.017, 1.135, -0.003, 1.143, -0.004, 0.0], "HSE06": [0.0, -0.005, 1.132, -0.005, 1.061, -0.066, 1.07, -0.073, 0.954, -0.074, 1.114, -0.011, 1.132, -0.002, 1.135, -0.003, 0.0]}}, "in_r²SCAN+rVV10": {"clean_wall_energy_mJ_per_m2": 390, "single_domain": {"lattice_Å": {"a": 3.177, "c": 5.174}, "change_of_polarisation_as_the_wall_passes_by_Berry_phases_µC_per_cm2": 268.4}, "deep_in_A": {"Fe in place of Ga": {"distances_to_the_nearest_counter_ions_Å": [1.96, 1.96, 1.96, 1.96, 3.22], "Bader_charge": 1.54, "moment_µB": 3.9}, "furthest_move_of_a_host_atom": "N, by 0.02 Å"}, "deep_in_B": {"Fe in place of Ga": {"distances_to_the_nearest_counter_ions_Å": [1.96, 1.96, 1.96, 1.96, 3.22], "Bader_charge": 1.54, "moment_µB": 3.9}, "furthest_move_of_a_host_atom": "N, by 0.02 Å"}, "at_the_lowest_of_the_wall's_places": {"Fe in place of Ga": {"distances_to_the_nearest_counter_ions_Å": [1.93, 1.95, 1.96, 2.0, 3.19], "Bader_charge": 1.53, "moment_µB": 3.89}, "furthest_move_of_a_host_atom": "N, by 0.03 Å"}}, "from_the_last_filled_level_to_the_first_empty_one_on_the_k-mesh_deep_in_A_deep_in_B_and_at_the_lowest_place_eV": {"r²SCAN+rVV10": [2.15, 2.15, 2.08], "HSE06": [3.64, 3.64, 3.6], "with_the_walls_and_no_defect": {"r²SCAN+rVV10": 3.39, "HSE06": 4.23}}, "structure_in_r²SCAN+rVV10": {"about": "The atoms within 3.9 Å of the defect at the lowest of the wall's places, in Å from it.", "atoms": ["Fe 0.000 0.000 0.000", "N 0.598 1.797 0.353", "N 0.616 -0.634 -1.743", "N 0.070 -1.254 1.500", "N -1.999 -0.010 -0.008", "Ga -1.905 -1.255 1.477", "Ga 2.578 1.762 0.337", "Ga 2.555 -0.627 -1.719", "Ga -2.589 1.768 0.336", "Ga -0.029 2.988 -1.018", "Ga -0.029 0.579 -3.111", "Ga -0.028 -2.426 -2.067", "N 3.193 -0.009 -0.010", "Ga -2.616 -0.628 -1.723", "Ga 0.674 -3.022 1.138", "Ga 0.677 2.393 2.197", "Ga 0.699 -0.624 3.201", "N 0.610 2.377 -2.757", "N -1.968 2.979 -1.030", "N -1.977 0.575 -3.109", "N 0.053 1.170 3.545", "N 0.599 -3.630 -0.708", "N -1.972 -2.420 -2.075", "Ga 3.256 -1.257 1.478"]}, "run_times": ["r²SCAN+rVV10 relaxation of the unit cell in our DFT code, with starts or steps proposed by the learned potential PET-MAD, and its Berry phases (4 atoms): 25 s on 8 vCPUs (AMD EPYC).", "r²SCAN+rVV10 relaxations and elastic bands of a clean wall in our DFT code, with starts or steps proposed by the learned potential PET-MAD (108 atoms): 1,706 s on 8 vCPUs (AMD EPYC).", "r²SCAN+rVV10 single points in our DFT code, with a search for lower electronic states (108 atoms): 219 s on 8 vCPUs (AMD EPYC).", "r²SCAN+rVV10 relaxations and elastic bands of the clean wall in the defect's cell, in our DFT code, with starts or steps proposed by the learned potential PET-MAD (216 atoms): 5,973 s on 32 vCPUs (Intel Xeon).", "r²SCAN+rVV10 relaxations of the defect with the wall at one place, in our DFT code, with starts or steps proposed by the learned potential PET-MAD, 10 runs (216 atoms): 150 to 751 s each on 32 vCPUs (AMD EPYC, Intel Xeon).", "r²SCAN+rVV10 relaxations in our DFT code, where the defect's forms at the wall's places differed, from each other's: 12 s on 32 vCPUs (Intel Xeon).", "r²SCAN+rVV10 elastic bands of one step of the wall, in our DFT code, with starts or steps proposed by the learned potential PET-MAD, 7 runs (216 atoms): 1,342 to 4,510 s each on 32 vCPUs (AMD EPYC, Intel Xeon).", "r²SCAN+rVV10 single points in our DFT code, with a search for lower electronic states, 2 runs (216 atoms): 579 to 4,930 s each on 32 vCPUs (AMD EPYC, AMD EPYC 9755).", "r²SCAN relaxation of the unit cell in our DFT code, with starts or steps proposed by the learned potential PET-MAD, and its Berry phases (4 atoms): 25 s on 8 vCPUs (AMD EPYC).", "r²SCAN single points in our DFT code, with a search for lower electronic states, 2 runs (216 atoms): 491 to 6,791 s each on 32 vCPUs (AMD EPYC, AMD EPYC 9755).", "PBEsol relaxation of the unit cell in our DFT code, with starts or steps proposed by the learned potential PET-MAD, and its Berry phases (4 atoms): 22 s on 8 vCPUs (AMD EPYC).", "PBEsol single points in our DFT code, with a search for lower electronic states, 2 runs (216 atoms): 424 to 4,425 s each on 32 vCPUs (AMD EPYC, AMD EPYC 9755).", "LDA relaxation of the unit cell in our DFT code, with starts or steps proposed by the learned potential PET-MAD, and its Berry phases (4 atoms): 28 s on 8 vCPUs (AMD EPYC).", "LDA single points in our DFT code, with a search for lower electronic states, 2 runs (216 atoms): 429 to 8,030 s each on 32 vCPUs (AMD EPYC, AMD EPYC 9755).", "HSE06 relaxation of the unit cell in our DFT code, with starts or steps proposed by the learned potential PET-MAD (4 atoms): 28 s on 8 vCPUs (AMD EPYC).", "HSE06 single points in our DFT code, with a search for lower electronic states (216 atoms): 12,024 s on 60 vCPUs (Intel Xeon).", "HSE06 single points in our DFT code, with a search for lower electronic states (216 atoms): 1,194 s on one H100."]}